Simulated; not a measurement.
{"formula": "V4OF11", "space_group": "P1", "property": "Bader charges", "method": {"name": "r²SCAN+U (U = 1 eV on V), with Bader's analysis of the density", "program": "our DFT code", "known_error": "In our tests on over 100 crystals, our DFT code's and VASP's mean charges of an element differed by 0.01 e in the median, and by about 0.3 e at most, in perchlorates, where our DFT code's match a calculation with all the electrons."}, "notes": ["Sites are numbered by element in the order of the structure's list, and are given only where an element's atoms differ by 0.05 e or more.", "A Bader charge is not an oxidation state: in a salt it's usually smaller, and in an alloy it also counts how the atoms share the space.", "Our own script averages the atoms' charges, and gives any maximum of the density on a bond between two like atoms of a non-metal or metalloid to those atoms.", "The remaining notes are on the crystal's structure and ground state.", "In our tests on five chlorides and bromides, the gap in r²SCAN with a U was up to 1.5 eV too narrow. We have tested no fluoride, whose gap may be several eV too narrow.", "r²SCAN+U can choose the wrong magnetic order, or give one to a crystal that really has none."], "caution": "The crystal's structure or ground state is in some doubt; see the notes after the results.", "structure": {"cell": {"a": 5.093, "b": 5.317, "c": 17.023, "alpha": 83.61, "beta": 81.5, "gamma": 61.84}, "sites": [["V", "1a", 0, 0, 0], ["V", "1a", 0.1046, 0.1292, 0.6315], ["V", "1a", 0.2394, 0.2546, 0.2497], ["V", "1a", 0.3666, 0.4115, 0.8817], ["V", "1a", 0.4842, 0.5057, 0.5026], ["V", "1a", 0.6173, 0.6298, 0.1255], ["V", "1a", 0.7534, 0.7805, 0.7531], ["V", "1a", 0.8605, 0.8799, 0.3758], ["O", "1a", 0.2778, 0.6797, 0.9371], ["O", "1a", 0.935, 0.9595, 0.7164], ["F", "1a", 0.0331, 0.0358, 0.2829], ["F", "1a", 0.0258, 0.4073, 0.1588], ["F", "1a", 0.0251, 0.4428, 0.6916], ["F", "1a", 0.1932, 0.8202, 0.5653], ["F", "1a", 0.2088, 0.8546, 0.0914], ["F", "1a", 0.2113, 0.2144, 0.9661], ["F", "1a", 0.25, 0.6742, 0.4101], ["F", "1a", 0.2697, 0.2946, 0.5378], ["F", "1a", 0.4479, 0.071, 0.8197], ["F", "1a", 0.4658, 0.1015, 0.3407], ["F", "1a", 0.4593, 0.4686, 0.2153], ["F", "1a", 0.4937, 0.9165, 0.667], ["F", "1a", 0.531, 0.5453, 0.788], ["F", "1a", 0.554, 0.9331, 0.1881], ["F", "1a", 0.6856, 0.3278, 0.0619], ["F", "1a", 0.6985, 0.7189, 0.4691], ["F", "1a", 0.7205, 0.3384, 0.5942], ["F", "1a", 0.7695, 0.7986, 0.0363], ["F", "1a", 0.7678, 0.1623, 0.9108], ["F", "1a", 0.7772, 0.1967, 0.4382], ["F", "1a", 0.9305, 0.5706, 0.315], ["F", "1a", 0.9744, 0.5824, 0.8424]], "relaxed_in": "r²SCAN+U (U = 1 eV on V)", "starting_structure": "a calculated one from the Materials Project"}, "values": {"mean_charges_e": {"V": 2.2, "O": -0.89, "F": -0.72}, "charges_of_unlike_sites_e": {"V1": 2.18, "V2": 2.19, "V3": 2.16, "V4": 2.28, "V5": 2.17, "V6": 2.16, "V7": 2.28, "V8": 2.16}, "mean_basin_volumes_Å3": {"V": 7.6, "O": 14.7, "F": 14.1}}, "ground_state": {"method": "r²SCAN+U", "program": "our DFT code", "energy_above_hull_meV_per_atom": 0, "magnetic_order": "ferromagnetic", "kind_of_order_is_decided_in_this_method": false}, "notes_on_the_results": {"notes": ["The remaining notes are on the crystal's structure and ground state.", "The magnetic order is undecided, since the lowest states are too close to rank with confidence."]}, "run_times": {"this_property": ["Our DFT code, r²SCAN+U single point with Bader charges (32 atoms, 112 k-points, spin-polarised): 9.1 min on 16 vCPUs (Intel Xeon)."]}}